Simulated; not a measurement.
{"formula": "C4H12AgNS5", "space_group": "Cc", "property": "second-order optical susceptibility", "method": {"name": "r²SCAN perturbation theory to third order, for the electrons at low frequency with the ions held, on the structure from r²SCAN+rVV10", "program": "The DFT code, with our own scripts for the figures over directions", "known_error": "In our tests on 17 crystals with gaps over 1.5 eV in r²SCAN, a main entry was typically 15% from the one measured with infrared light and at worst 3 times it, in NaNO₂, and small entries were far rougher."}, "notes": ["The response has local fields but no excitons, and keeps r²SCAN's own gap, which is about 2.0 eV on its k-mesh, though a mesh can miss the band edges.", "d is half of χ⁽²⁾, in Voigt's notation with x along a, y along b and z normal to both. Symmetry, and Kleinman's at low frequency, gives the entries that aren't listed, and all change sign in the inverted crystal.", "A powder's d is Kurtz and Perry's root mean square over orientations, which ignores phase matching. The largest d is a size, without its sign.", "The groups that contain hydrogen are held in one orientation here. In a real crystal such groups often turn or are disordered, which can average their share of the effect away.", "The remaining notes are on the crystal's structure and ground state.", "r²SCAN+rVV10 puts Cu's and Ag's filled d levels too high, so such a compound's gap is typically 0.6 to 1.1 eV too narrow, and can close."], "values": {"powder_d_pm_per_V": 8.12, "largest_d_with_pump_and_harmonic_polarised_alike_pm_per_V": 18.6, "light_polarised_for_that_d": "along c", "d_pm_per_V": {"d33": 9.94, "d13": -8.05, "d11": -3.88, "d31": 3.79, "d12": -2.21, "d32": -1.66}, "refractive_indices_for_light_polarised": {"at θ = 66° from z and φ = 0° from x": 1.756, "along b": 1.812, "at θ = 24° from z and φ = 180° from x": 2.028}, "miller_ratio_pm_per_V": 0.524}, "structure": {"cell": {"a": 10.742, "b": 18.007, "c": 7.054, "beta": 124.45}, "sites": [["Ag", "4a", -0.0143, 0.0195, -0.0062], ["C", "4a", 0.0168, 0.3137, 0.0342], ["C", "4a", 0.0463, 0.3159, 0.7156], ["C", "4a", 0.0718, 0.4304, 0.9204], ["C", "4a", 0.2645, 0.3338, 0.1085], ["N", "4a", 0.0997, 0.3487, 0.9444], ["H", "4a", 0.0375, 0.2541, 0.0479], ["H", "4a", 0.06, 0.3373, 0.203], ["H", "4a", 0.0665, 0.2563, 0.738], ["H", "4a", 0.1166, 0.4531, 0.0905], ["H", "4a", 0.1107, 0.3413, 0.6565], ["H", "4a", 0.1319, 0.4542, 0.8517], ["H", "4a", 0.2807, 0.2739, 0.1137], ["H", "4a", 0.3005, 0.355, 0.2769], ["H", "4a", 0.3253, 0.3616, 0.0474], ["H", "4a", 0.3971, 0.174, 0.4148], ["H", "4a", 0.4264, 0.172, 0.0975], ["H", "4a", 0.4505, 0.0603, 0.3049], ["S", "4a", 0.1546, 0.1195, 0.9929], ["S", "4a", 0.178, 0.1482, 0.5345], ["S", "4a", 0.2043, 0.0729, 0.7775], ["S", "4a", 0.3445, 0.4311, 0.6547], ["S", "4a", 0.4501, 0.3314, 0.8072]], "relaxed_in": "r²SCAN+rVV10", "starting_structure": "a calculated one from the Materials Project"}, "ground_state": {"method": "r²SCAN+rVV10", "program": "dft", "energy_above_hull_meV_per_atom": 89, "magnetic_order": "none"}, "notes_on_the_results": {"notes": ["Miller's ratio is the powder's d over the cube of the mean linear susceptibility. The run bounds its own numerical error at 0.01 pm/V in an entry of d."]}, "run_times": {"this_property": ["r²SCAN DFPT Raman tensors and χ⁽²⁾ with their ground state (46 atoms, 36 k-points, further k-points of its own for the field's response): 9.2 min on 16 vCPUs (Intel Xeon)."]}}